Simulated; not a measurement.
{"material": "TiPt₈ on GaAs(110)", "family": "metallic compounds on III–V and II–VI semiconductors", "design": {"semiconductor": "GaAs", "face": "(110)", "contact": "TiPt8"}, "name": "TiPt₈ on GaAs(110)", "semiconductor": "GaAs", "semiconductor_face": "(110)", "contact": "TiPt8", "contact_structure": "relaxed from COD 1522696", "contact_space_group": "I4/mmm", "spin": "none, so any magnetic order is left out", "terminating_element": null, "segregated_element": null, "method": "Periodic cells of alternating semiconductor and contact, each with two interfaces and its own orientation of the contact, which takes the strain. The learned potential PET-MAD chose each cell's endings and arrangement. Our DFT code then relaxed all but the semiconductor's middle in r²SCAN (PAW, 480 eV). A barrier joins r²SCAN's Fermi level to the bulk's HSE06 band edges through the electrostatic potential in that middle, with spin–orbit coupling in the valence edge. It and the interface energy are means of the cell's two interfaces. The interface energy is against the bulk semiconductor and the strained contact, whose strain energy is the learned potential's, at the chemical potentials given, which are in the middle of any range that is left free, and against the pure element for any added atoms. That with no reservoir has each cell at the potentials that favour it least, of those that the two crystals allow. A relaxation has settled once its forces are under 0.12 eV/Å and the next step promises under 0.03 eV, or once they are under 0.35 eV/Å and two steps have gained under 0.03 eV.", "check_against_measurements": {"summary": "This method failed its comparison with measurements on such contacts. Against 47 published barriers of cleanly laid contacts on III–V crystals, nearly all pure metals and two on an antimony-covered face, it was 0.30 eV off (root mean square), and 0.19 eV too low on average. The difference between two contacts on one crystal was 0.22 eV off, which is worse than the 0.17 eV of predicting none, though the difference between two semiconductors under one metal did beat that. These compounds, the ordered alloys and interface energies are unchecked. So these values are this method's, and aren't known to be a real contact's.", "properties": {}}, "notes": ["arsenic's chemical potential is against its layers as r²SCAN relaxed them, which lie much further apart than in grey arsenic", "every interface is clean and at 0 K; the search lets the outer 3 to 4 Å of each crystal mix, which for a reactive metal can take up most or all of the contact, as that may be only 11 Å thick", "the search is short and can miss the lowest arrangement, and the barriers have no image lowering or band bending", "the k-mesh is shifted to leave out the zone's centre, so states at a band's very edge aren't sampled; a negative barrier means that the Fermi level lies in the band, and its size is rough", "VASP supplied the band edges' small steps from the k-mesh to the true extrema, and the spin–orbit shift"], "caution": "Some of these results are doubtful; see the notes after them.", "electron_barrier_eV": 0.56, "hole_barrier_eV": 0.66, "hse06_band_gap_eV": 1.23, "interface_energy_J_per_m2": 0.32, "interface_energy_with_no_reservoir_J_per_m2": 0.54, "values_are": "means over the cells", "cells_without_a_result": 0, "barrier_standard_error_eV": 0.1, "barrier_standard_error_is": "from the 0.14 eV by which such a contact's cells usually scatter", "chemical_potentials_against_the_elements_eV": {"Ga": -0.45, "As": -0.45, "Ti": -2.2, "Pt": -0.28}, "cells": [{"contact_face": "(110)", "contact_strains_percent": [2.6, -4.0], "area_angstrom2": 90.9, "formula": "As52Ga53Pt95Ti12", "electron_barrier_eV": 0.49, "hole_barrier_eV": 0.74, "interface_energy_J_per_m2": 0.42, "rough_electron_barriers_at_the_semiconductors_upper_and_lower_faces_from_the_field_in_its_middle_eV": [0.37, 0.61], "k_mesh": [4, 2, 1], "largest_force_eV_per_angstrom": 0.057, "relaxation_settled": true, "thickest_mixed_layer_angstrom": 1.5, "contact_atoms": 107, "contact_atoms_over_3.6_angstrom_from_the_semiconductors": 79, "structure_from_the_learned_potential": {"lattice_angstrom": [[8.019, 0.0, 0.0], [0.0, 11.341, 0.0], [2.812, 0.33, 43.901]], "species": ["Ti", "Ti", "Pt", "Ti", "Pt", "Ti", "Pt", "Pt", "Pt", "Pt", "Pt", "Pt", "Pt", "Pt", "Pt", "Pt", "Pt", "Pt", "Pt", "Pt", "Pt", "Pt", "Ga", "As", "Pt", "Ga", "Ga", "Ga", "As", "Ga", "As", "As", "As", "Ga", "As", "As", "As", "Ga", "Ga", "Ga", "Ga", "Ga", "Ga", "Ga", "As", "As", "As", "As", "Ga", "As", "Ga", "As", "Ga", "As", "Ga", "As", "Ga", "As", "Ga", "As", "Ga", "As", "Ga", "As", "Ga", "As", "Ga", "As", "Ga", "As", "Ga", "As", "Ga", "As", "Ga", "As", "Ga", "As", "Ga", "As", "Ga", "As", "Ga", "As", "Ga", "As", "Ga", "As", "Ga", "As", "Ga", "As", "Ga", "As", "Ga", "As", "Ga", "As", "Ga", "As", "Ga", "As", "Ga", "As", "As", "As", "As", "As", "Ga", "Ga", "Ga", "Ga", "Ga", "Ga", "Ga", "Ga", "As", "As", "As", "As", "As", "As", "As", "As", "Ga", "Ga", "Ga", "Ga", "Pt", "Pt", "Pt", "Pt", "Pt", "Pt", "Pt", "Pt", "Pt", "Pt", "Pt", "Pt", "Pt", "Pt", "Pt", "Pt", "Pt", "Pt", "Pt", "Pt", "Ti", "Ti", "Ti", "Ti", "Pt", "Pt", "Pt", "Pt", "Pt", "Pt", "Pt", "Pt", "Pt", "Pt", "Pt", "Pt", "Pt", "Pt", "Pt", "Pt", "Pt", "Pt", "Pt", "Pt", "Pt", "Pt", "Pt", "Pt", "Ti", "Ti", "Ti", "Ti", "Pt", "Pt", "Pt", "Pt", "Pt", "Pt", "Pt", "Pt", "Pt", "Pt", "Pt", "Pt", "Pt", "Pt", "Pt", "Pt", "Pt", "Pt", "Pt", "Pt", "Pt", "Pt", "Pt", "Pt", "Pt", "Pt", "Pt", "Pt", "Pt", "Pt", "Pt", "Pt"], "cartesian_positions_angstrom": [[6.236, 5.784, -16.146], [2.134, 5.789, -16.125], [0.161, 7.633, -16.105], [4.176, 11.477, -15.976], [2.226, 9.614, -15.956], [0.15, 11.486, -15.95], [6.157, 9.62, -15.948], [4.277, 7.525, -15.975], [6.186, 1.997, -15.889], [2.113, 1.975, -15.884], [4.118, 4.077, -15.875], [0.149, 4.045, -15.83], [2.252, 7.463, -14.18], [0.182, 9.444, -14.086], [4.118, 2.098, -13.967], [2.17, 11.475, -13.882], [4.233, 9.355, -13.885], [6.134, 11.482, -13.882], [7.828, 6.186, -13.906], [5.919, 4.169, -13.762], [2.086, 4.177, -13.774], [0.076, 2.171, -13.668], [5.213, 6.928, -13.774], [3.928, 5.165, -12.589], [6.692, 8.146, -12.233], [2.262, 2.108, -12.308], [0.146, 11.23, -12.352], [5.933, 2.124, -12.27], [0.008, 4.398, -12.313], [1.129, 7.918, -12.049], [2.729, 9.963, -12.048], [5.488, 10.158, -11.943], [6.086, 7.042, -10.141], [4.023, 5.707, -10.15], [1.916, 6.948, -9.959], [2.074, 1.507, -9.942], [5.985, 1.475, -9.921], [4.001, 11.307, -9.981], [0.027, 11.466, -9.945], [7.976, 5.491, -9.938], [6.038, 8.451, -8.078], [1.975, 8.492, -8.027], [2.072, 2.893, -7.969], [5.964, 2.88, -7.963], [4.024, 4.34, -8.071], [8.013, 9.929, -8.049], [4.017, 9.856, -8.025], [8.015, 4.168, -7.94], [0.0, 0.0, -6.015], [6.015, 7.088, -6.015], [0.0, 5.671, -6.015], [6.015, 1.418, -6.015], [4.01, 0.0, -6.015], [2.005, 7.088, -6.015], [4.01, 5.671, -6.015], [2.005, 1.418, -6.015], [2.005, 2.835, -4.01], [0.0, 9.924, -4.01], [2.005, 8.506, -4.01], [0.0, 4.253, -4.01], [6.015, 2.835, -4.01], [4.01, 9.924, -4.01], [6.015, 8.506, -4.01], [4.01, 4.253, -4.01], [4.01, 5.671, -2.005], [2.005, 1.418, -2.005], [4.01, 11.341, -2.005], [2.005, 7.088, -2.005], [8.019, 5.671, -2.005], [6.015, 1.418, -2.005], [8.019, 11.341, -2.005], [6.015, 7.088, -2.005], [6.015, 8.506, 0.0], [4.01, 4.253, 0.0], [6.015, 2.835, 0.0], [4.01, 9.924, 0.0], [2.005, 8.506, 0.0], [0.0, 4.253, 0.0], [2.005, 2.835, 0.0], [0.0, 9.924, 0.0], [0.0, 0.0, 2.005], [6.015, 7.088, 2.005], [0.0, 5.671, 2.005], [6.015, 1.418, 2.005], [4.01, 0.0, 2.005], [2.005, 7.088, 2.005], [4.01, 5.671, 2.005], [2.005, 1.418, 2.005], [2.005, 2.835, 4.01], [0.0, 9.924, 4.01], [2.005, 8.506, 4.01], [0.0, 4.253, 4.01], [6.015, 2.835, 4.01], [4.01, 9.924, 4.01], [6.015, 8.506, 4.01], [4.01, 4.253, 4.01], [4.01, 5.671, 6.015], [2.005, 1.418, 6.015], [4.01, 0.0, 6.015], [2.005, 7.088, 6.015], [0.0, 5.671, 6.015], [6.015, 1.418, 6.015], [0.0, 0.0, 6.015], [6.015, 7.088, 6.015], [0.009, 4.24, 8.028], [4.019, 4.24, 8.028], [3.995, 9.91, 8.027], [8.005, 9.91, 8.027], [2.003, 2.84, 8.004], [6.013, 2.841, 8.004], [2.001, 8.512, 8.002], [6.01, 8.512, 8.003], [7.997, 5.649, 10.023], [3.987, 5.649, 10.022], [4.029, 11.322, 10.018], [0.019, 11.322, 10.018], [1.977, 1.438, 10.026], [2.029, 7.108, 10.02], [5.987, 1.438, 10.026], [6.038, 7.107, 10.021], [0.753, 10.159, 12.221], [4.763, 10.158, 12.22], [7.243, 4.482, 12.219], [3.233, 4.482, 12.218], [2.76, 7.84, 12.244], [6.769, 7.84, 12.245], [1.234, 2.182, 12.248], [5.244, 2.181, 12.248], [1.072, 4.229, 13.804], [6.91, 9.902, 13.791], [2.901, 9.901, 13.791], [5.082, 4.229, 13.802], [3.087, 2.348, 13.896], [7.097, 2.348, 13.897], [4.897, 8.018, 13.878], [0.887, 8.019, 13.877], [2.987, 6.127, 13.963], [6.997, 6.127, 13.964], [0.987, 0.462, 13.964], [4.996, 0.462, 13.964], [2.993, 4.288, 15.953], [7.002, 4.287, 15.953], [4.983, 9.956, 15.946], [1.021, 2.289, 15.959], [0.973, 9.956, 15.946], [5.03, 2.289, 15.958], [6.959, 7.96, 15.951], [2.949, 7.96, 15.95], [2.995, 0.461, 15.963], [7.004, 0.461, 15.963], [0.973, 6.134, 15.964], [4.983, 6.134, 15.964], [6.992, 6.128, 17.899], [2.982, 6.128, 17.899], [0.985, 0.451, 17.899], [4.995, 0.451, 17.899], [0.985, 4.273, 17.917], [4.995, 4.273, 17.917], [2.982, 9.94, 17.913], [6.992, 9.94, 17.914], [0.968, 7.984, 17.919], [4.978, 7.984, 17.919], [2.999, 2.31, 17.92], [7.009, 2.31, 17.921], [0.985, 2.32, 19.97], [4.994, 2.319, 19.97], [2.983, 7.996, 19.974], [6.995, 7.996, 19.975], [0.98, 9.939, 19.975], [4.99, 9.939, 19.974], [2.988, 4.266, 19.97], [6.998, 4.265, 19.971], [0.98, 6.13, 19.992], [4.99, 6.131, 19.991], [2.988, 0.457, 19.99], [6.997, 0.457, 19.99], [2.986, 6.126, 21.929], [6.997, 6.125, 21.928], [4.991, 0.461, 21.939], [0.983, 0.462, 21.939], [0.982, 4.28, 21.938], [4.992, 4.282, 21.933], [2.986, 9.969, 21.945], [6.996, 9.971, 21.949], [0.979, 7.974, 21.94], [4.994, 7.976, 21.937], [2.989, 2.294, 21.94], [6.997, 2.292, 21.941], [0.981, 6.115, 23.876], [4.996, 6.12, 23.869], [2.988, 0.474, 23.907], [6.996, 0.472, 23.908], [2.991, 4.244, 23.897], [6.996, 4.242, 23.897], [4.994, 9.957, 23.914], [0.983, 9.96, 23.91], [2.986, 7.998, 23.883], [7.002, 7.997, 23.897], [4.991, 2.314, 23.922], [0.984, 2.319, 23.922], [2.978, 2.338, 26.023], [6.986, 2.324, 26.013], [5.016, 7.994, 25.909], [0.983, 7.997, 25.918], [2.989, 9.98, 25.954], [7.002, 9.953, 25.975], [4.989, 4.227, 25.981], [0.97, 4.237, 25.99], [2.995, 6.084, 25.929], [6.989, 6.093, 25.938], [4.988, 0.475, 26.032], [0.976, 0.488, 26.02]]}, "structure_relaxed_in_r2scan": {"lattice_angstrom": [[8.019, 0.0, 0.0], [0.0, 11.341, 0.0], [2.828, 0.322, 43.865]], "species": ["Ti", "Ti", "Pt", "Ti", "Pt", "Ti", "Pt", "Pt", "Pt", "Pt", "Pt", "Pt", "Pt", "Pt", "Pt", "Pt", "Pt", "Pt", "Pt", "Pt", "Pt", "Pt", "Ga", "As", "Pt", "Ga", "Ga", "Ga", "As", "Ga", "As", "As", "As", "Ga", "As", "As", "As", "Ga", "Ga", "Ga", "Ga", "Ga", "Ga", "Ga", "As", "As", "As", "As", "Ga", "As", "Ga", "As", "Ga", "As", "Ga", "As", "Ga", "As", "Ga", "As", "Ga", "As", "Ga", "As", "Ga", "As", "Ga", "As", "Ga", "As", "Ga", "As", "Ga", "As", "Ga", "As", "Ga", "As", "Ga", "As", "Ga", "As", "Ga", "As", "Ga", "As", "Ga", "As", "Ga", "As", "Ga", "As", "Ga", "As", "Ga", "As", "Ga", "As", "Ga", "As", "Ga", "As", "Ga", "As", "As", "As", "As", "As", "Ga", "Ga", "Ga", "Ga", "Ga", "Ga", "Ga", "Ga", "As", "As", "As", "As", "As", "As", "As", "As", "Ga", "Ga", "Ga", "Ga", "Pt", "Pt", "Pt", "Pt", "Pt", "Pt", "Pt", "Pt", "Pt", "Pt", "Pt", "Pt", "Pt", "Pt", "Pt", "Pt", "Pt", "Pt", "Pt", "Pt", "Ti", "Ti", "Ti", "Ti", "Pt", "Pt", "Pt", "Pt", "Pt", "Pt", "Pt", "Pt", "Pt", "Pt", "Pt", "Pt", "Pt", "Pt", "Pt", "Pt", "Pt", "Pt", "Pt", "Pt", "Pt", "Pt", "Pt", "Pt", "Ti", "Ti", "Ti", "Ti", "Pt", "Pt", "Pt", "Pt", "Pt", "Pt", "Pt", "Pt", "Pt", "Pt", "Pt", "Pt", "Pt", "Pt", "Pt", "Pt", "Pt", "Pt", "Pt", "Pt", "Pt", "Pt", "Pt", "Pt", "Pt", "Pt", "Pt", "Pt", "Pt", "Pt", "Pt", "Pt"], "cartesian_positions_angstrom": [[6.217, 5.801, -16.128], [2.137, 5.802, -16.125], [0.132, 7.634, -16.086], [4.173, 11.481, -15.965], [2.21, 9.625, -15.957], [0.145, 11.495, -15.943], [6.127, 9.634, -15.959], [4.255, 7.554, -15.977], [6.198, 1.993, -15.89], [2.108, 1.978, -15.886], [4.111, 4.068, -15.868], [0.147, 4.053, -15.808], [2.218, 7.492, -14.196], [0.134, 9.455, -14.113], [4.132, 2.097, -13.975], [2.177, 11.488, -13.9], [4.194, 9.358, -13.868], [6.125, 11.494, -13.896], [7.826, 6.168, -13.912], [5.938, 4.162, -13.785], [2.126, 4.224, -13.794], [0.096, 2.158, -13.663], [5.128, 6.921, -13.752], [3.986, 5.106, -12.546], [6.665, 8.146, -12.241], [2.264, 2.125, -12.321], [0.136, 11.198, -12.348], [5.96, 2.118, -12.272], [0.032, 4.376, -12.309], [1.098, 7.9, -12.049], [2.676, 9.95, -12.028], [5.451, 10.164, -11.934], [6.079, 7.042, -10.124], [4.022, 5.704, -10.131], [1.905, 6.934, -9.958], [2.101, 1.527, -9.944], [5.993, 1.491, -9.918], [4.016, 11.308, -9.981], [0.05, 11.469, -9.966], [7.963, 5.475, -9.953], [6.046, 8.455, -8.082], [1.971, 8.488, -8.037], [2.076, 2.901, -7.965], [5.965, 2.887, -7.959], [4.027, 4.343, -8.049], [8.018, 9.941, -8.046], [4.018, 9.857, -8.019], [8.017, 4.169, -7.935], [0.0, 0.0, -6.015], [6.015, 7.088, -6.015], [0.0, 5.671, -6.015], [6.015, 1.418, -6.015], [4.01, 0.0, -6.015], [2.005, 7.088, -6.015], [4.01, 5.671, -6.015], [2.005, 1.418, -6.015], [2.005, 2.835, -4.01], [0.0, 9.924, -4.01], [2.005, 8.506, -4.01], [0.0, 4.253, -4.01], [6.015, 2.835, -4.01], [4.01, 9.924, -4.01], [6.015, 8.506, -4.01], [4.01, 4.253, -4.01], [4.01, 5.671, -2.005], [2.005, 1.418, -2.005], [4.01, 11.341, -2.005], [2.005, 7.088, -2.005], [8.019, 5.671, -2.005], [6.015, 1.418, -2.005], [8.019, 11.341, -2.005], [6.015, 7.088, -2.005], [6.015, 8.506, 0.0], [4.01, 4.253, 0.0], [6.015, 2.835, 0.0], [4.01, 9.924, 0.0], [2.005, 8.506, 0.0], [0.0, 4.253, 0.0], [2.005, 2.835, 0.0], [0.0, 9.924, 0.0], [0.0, 0.0, 2.005], [6.015, 7.088, 2.005], [0.0, 5.671, 2.005], [6.015, 1.418, 2.005], [4.01, 0.0, 2.005], [2.005, 7.088, 2.005], [4.01, 5.671, 2.005], [2.005, 1.418, 2.005], [2.005, 2.835, 4.01], [0.0, 9.924, 4.01], [2.005, 8.506, 4.01], [0.0, 4.253, 4.01], [6.015, 2.835, 4.01], [4.01, 9.924, 4.01], [6.015, 8.506, 4.01], [4.01, 4.253, 4.01], [4.01, 5.671, 6.015], [2.005, 1.418, 6.015], [4.01, 0.0, 6.015], [2.005, 7.088, 6.015], [0.0, 5.671, 6.015], [6.015, 1.418, 6.015], [0.0, 0.0, 6.015], [6.015, 7.088, 6.015], [0.015, 4.245, 8.021], [4.024, 4.244, 8.02], [3.995, 9.914, 8.019], [8.004, 9.915, 8.019], [2.007, 2.843, 8.012], [6.018, 2.843, 8.013], [2.002, 8.514, 8.012], [6.012, 8.513, 8.012], [8.04, 5.638, 10.04], [4.027, 5.638, 10.038], [4.0, 11.312, 10.032], [-0.011, 11.312, 10.033], [1.946, 1.441, 10.026], [2.07, 7.11, 10.02], [5.955, 1.441, 10.027], [6.079, 7.109, 10.022], [0.742, 10.14, 12.208], [4.754, 10.141, 12.218], [7.26, 4.467, 12.202], [3.243, 4.469, 12.21], [2.783, 7.875, 12.252], [6.796, 7.874, 12.253], [1.199, 2.216, 12.253], [5.214, 2.215, 12.254], [1.048, 4.259, 13.872], [6.928, 9.931, 13.845], [2.92, 9.931, 13.855], [5.06, 4.256, 13.867], [3.052, 2.341, 13.906], [7.06, 2.338, 13.915], [4.928, 8.008, 13.895], [0.92, 8.008, 13.898], [2.992, 6.137, 13.957], [7.002, 6.134, 13.955], [0.979, 0.471, 13.953], [4.987, 0.473, 13.958], [2.978, 4.29, 15.943], [6.987, 4.289, 15.944], [4.997, 9.958, 15.936], [1.007, 2.28, 15.954], [0.984, 9.958, 15.934], [5.013, 2.284, 15.955], [6.971, 7.953, 15.948], [2.961, 7.952, 15.951], [2.994, 0.468, 15.965], [7.005, 0.469, 15.965], [0.971, 6.144, 15.968], [4.982, 6.144, 15.967], [6.99, 6.126, 17.902], [2.978, 6.126, 17.902], [0.988, 0.448, 17.897], [4.998, 0.449, 17.897], [0.977, 4.267, 17.904], [4.986, 4.268, 17.906], [2.988, 9.933, 17.902], [6.998, 9.932, 17.903], [0.972, 7.986, 17.92], [4.981, 7.986, 17.918], [2.996, 2.314, 17.913], [7.005, 2.314, 17.912], [0.99, 2.321, 19.95], [4.997, 2.319, 19.95], [2.979, 7.996, 19.965], [6.988, 7.998, 19.965], [0.979, 9.938, 19.956], [4.989, 9.94, 19.955], [2.988, 4.264, 19.953], [6.997, 4.263, 19.952], [0.974, 6.125, 19.996], [4.986, 6.131, 19.993], [2.989, 0.458, 19.984], [7.002, 0.457, 19.983], [2.986, 6.127, 21.927], [6.995, 6.124, 21.925], [4.992, 0.467, 21.928], [0.984, 0.467, 21.924], [0.981, 4.282, 21.929], [4.995, 4.284, 21.923], [2.987, 9.972, 21.926], [6.995, 9.974, 21.929], [0.977, 7.976, 21.928], [4.992, 7.982, 21.929], [2.99, 2.301, 21.922], [6.996, 2.299, 21.92], [0.984, 6.116, 23.864], [4.991, 6.118, 23.856], [2.986, 0.474, 23.879], [6.999, 0.476, 23.879], [2.991, 4.236, 23.891], [6.996, 4.236, 23.892], [4.993, 9.953, 23.898], [0.98, 9.956, 23.891], [2.982, 8.006, 23.874], [7.004, 7.999, 23.881], [4.99, 2.316, 23.902], [0.988, 2.327, 23.899], [2.984, 2.334, 26.0], [6.991, 2.311, 25.988], [5.008, 7.992, 25.887], [0.98, 7.992, 25.901], [2.987, 9.975, 25.945], [7.004, 9.952, 25.943], [4.995, 4.215, 25.965], [0.964, 4.229, 25.986], [2.996, 6.073, 25.916], [6.988, 6.093, 25.926], [4.993, 0.473, 25.999], [0.983, 0.491, 25.976]]}}, {"contact_face": "(100)", "contact_strains_percent": [-3.3, -4.0], "area_angstrom2": 90.9, "formula": "As54Ga58Pt81Ti9", "electron_barrier_eV": 0.64, "hole_barrier_eV": 0.59, "interface_energy_J_per_m2": 0.23, "k_mesh": [4, 2, 1], "largest_force_eV_per_angstrom": 0.061, "relaxation_settled": true, "thickest_mixed_layer_angstrom": 3.5, "contact_atoms": 90, "contact_atoms_over_3.6_angstrom_from_the_semiconductors": 48, "structure_from_the_learned_potential": {"lattice_angstrom": [[8.019, 0.0, 0.0], [0.0, 11.341, 0.0], [-3.222, 0.511, 42.621]], "species": ["Ti", "Pt", "Ti", "Pt", "Pt", "Ti", "Pt", "Pt", "Pt", "Pt", "Pt", "Pt", "Pt", "Pt", "Pt", "Pt", "Pt", "Pt", "Pt", "Ga", "Ga", "Ga", "As", "Pt", "Ga", "Ga", "Pt", "Pt", "As", "Pt", "As", "Pt", "Pt", "Ga", "Pt", "As", "Pt", "Ga", "As", "As", "As", "Ga", "Ga", "Ga", "Ga", "Ga", "Ga", "As", "As", "As", "As", "Ga", "As", "Ga", "As", "Ga", "As", "Ga", "As", "Ga", "As", "Ga", "As", "Ga", "As", "Ga", "As", "Ga", "As", "Ga", "As", "Ga", "As", "Ga", "As", "Ga", "As", "Ga", "As", "Ga", "As", "Ga", "As", "Ga", "As", "Ga", "As", "Ga", "As", "Ga", "As", "Ga", "As", "Ga", "As", "Ga", "As", "Ga", "As", "Ga", "As", "Ga", "As", "Ga", "As", "Ga", "As", "As", "As", "As", "As", "Ga", "Ga", "Ga", "Ga", "Ga", "Ga", "As", "Ga", "As", "Ga", "As", "As", "As", "Ga", "As", "As", "Ga", "Ga", "As", "Ga", "As", "Ga", "Ga", "Ga", "Pt", "As", "As", "Ga", "Pt", "Pt", "Pt", "Pt", "Pt", "Pt", "Pt", "Pt", "Ga", "Pt", "Pt", "Pt", "Ti", "Pt", "Ti", "Pt", "Ti", "Pt", "Pt", "Pt", "Pt", "Pt", "Pt", "Pt", "Pt", "Pt", "Pt", "Pt", "Pt", "Pt", "Pt", "Pt", "Pt", "Pt", "Pt", "Pt", "Ti", "Ti", "Ti", "Pt", "Pt", "Pt", "Pt", "Pt", "Pt", "Pt", "Pt", "Pt", "Pt", "Pt", "Pt", "Pt", "Pt", "Pt", "Pt", "Pt", "Pt", "Pt", "Pt", "Pt", "Pt", "Pt", "Pt"], "cartesian_positions_angstrom": [[4.558, 3.924, -16.556], [1.908, 11.384, -16.496], [4.537, 11.414, -16.526], [7.233, 7.66, -16.455], [7.202, 3.881, -16.492], [4.582, 7.668, -16.385], [7.144, 11.429, -16.419], [1.943, 3.881, -16.435], [2.026, 7.721, -16.305], [0.513, 9.543, -15.032], [0.602, 5.811, -14.998], [3.196, 1.934, -14.975], [5.84, 2.094, -14.923], [5.981, 5.865, -14.867], [0.522, 1.902, -14.846], [3.287, 5.778, -14.758], [6.034, 8.736, -14.225], [4.632, 11.056, -14.024], [3.242, 8.593, -13.87], [2.126, 11.193, -13.922], [7.307, 3.936, -13.882], [7.142, 11.388, -13.81], [4.364, 3.761, -13.69], [1.74, 3.835, -13.331], [1.292, 7.104, -13.088], [4.881, 6.853, -12.873], [0.751, 9.468, -12.343], [0.816, 1.125, -12.064], [6.418, 9.044, -11.761], [6.01, 4.639, -11.728], [3.001, 9.314, -11.525], [6.101, 11.467, -11.397], [3.6, 3.09, -11.418], [0.249, 3.457, -11.403], [1.831, 5.528, -11.194], [5.761, 2.339, -10.524], [5.532, 7.142, -10.33], [0.216, 10.807, -10.278], [2.34, 1.478, -10.099], [7.619, 5.821, -10.176], [2.938, 7.407, -10.028], [4.099, 11.054, -10.069], [4.101, 5.078, -10.027], [6.025, 8.322, -8.189], [1.887, 2.793, -8.036], [5.925, 2.836, -8.036], [2.146, 8.556, -7.943], [0.053, 9.834, -8.057], [7.904, 4.295, -8.086], [4.156, 9.921, -7.928], [3.895, 4.154, -7.843], [0.0, 0.0, -6.015], [6.015, 7.088, -6.015], [0.0, 5.671, -6.015], [6.015, 1.418, -6.015], [4.01, 0.0, -6.015], [2.005, 7.088, -6.015], [4.01, 5.671, -6.015], [2.005, 1.418, -6.015], [2.005, 2.835, -4.01], [0.0, 9.924, -4.01], [2.005, 8.506, -4.01], [0.0, 4.253, -4.01], [6.015, 2.835, -4.01], [4.01, 9.924, -4.01], [6.015, 8.506, -4.01], [4.01, 4.253, -4.01], [4.01, 5.671, -2.005], [2.005, 1.418, -2.005], [4.01, 11.341, -2.005], [2.005, 7.088, -2.005], [8.019, 5.671, -2.005], [6.015, 1.418, -2.005], [8.019, 11.341, -2.005], [6.015, 7.088, -2.005], [6.015, 8.506, 0.0], [4.01, 4.253, 0.0], [6.015, 2.835, 0.0], [4.01, 9.924, 0.0], [2.005, 8.506, 0.0], [0.0, 4.253, 0.0], [2.005, 2.835, 0.0], [0.0, 9.924, 0.0], [0.0, 0.0, 2.005], [6.015, 7.088, 2.005], [0.0, 5.671, 2.005], [6.015, 1.418, 2.005], [4.01, 0.0, 2.005], [2.005, 7.088, 2.005], [4.01, 5.671, 2.005], [2.005, 1.418, 2.005], [2.005, 2.835, 4.01], [0.0, 9.924, 4.01], [2.005, 8.506, 4.01], [0.0, 4.253, 4.01], [6.015, 2.835, 4.01], [4.01, 9.924, 4.01], [6.015, 8.506, 4.01], [4.01, 4.253, 4.01], [4.01, 5.671, 6.015], [2.005, 1.418, 6.015], [4.01, 0.0, 6.015], [2.005, 7.088, 6.015], [0.0, 5.671, 6.015], [6.015, 1.418, 6.015], [0.0, 0.0, 6.015], [6.015, 7.088, 6.015], [0.001, 9.889, 7.991], [4.012, 9.886, 7.993], [4.012, 4.285, 8.034], [8.005, 4.281, 8.06], [1.997, 2.884, 7.974], [6.009, 2.853, 8.031], [6.021, 8.478, 8.031], [2.002, 8.466, 8.051], [7.99, 11.392, 9.902], [4.025, 11.386, 9.911], [1.999, 1.406, 9.892], [4.043, 5.671, 10.084], [6.016, 1.455, 10.046], [8.002, 5.6, 10.168], [6.039, 7.081, 10.085], [1.982, 7.025, 10.102], [3.932, 9.947, 11.872], [2.004, 2.845, 11.834], [7.982, 10.075, 11.943], [4.092, 4.113, 11.972], [5.987, 8.648, 11.966], [1.916, 8.611, 11.962], [8.003, 4.152, 12.195], [6.036, 2.543, 12.315], [2.051, 1.518, 13.877], [3.9, 11.135, 13.977], [0.033, 11.391, 14.034], [3.933, 4.797, 14.281], [5.891, 1.171, 14.333], [5.998, 8.087, 14.41], [1.76, 8.15, 14.489], [0.564, 4.683, 14.613], [7.909, 6.905, 15.414], [0.198, 2.367, 15.534], [2.954, 2.9, 15.644], [5.241, 6.277, 15.729], [5.337, 9.99, 15.74], [2.547, 6.192, 15.797], [2.662, 9.962, 15.834], [-0.017, 9.834, 15.874], [5.449, 2.673, 16.19], [6.959, 4.522, 16.875], [3.962, 0.618, 17.138], [6.728, 0.582, 17.139], [1.334, 0.566, 17.234], [3.963, 8.124, 17.372], [1.417, 4.372, 17.43], [4.12, 4.476, 17.438], [1.326, 8.14, 17.494], [6.671, 8.142, 17.539], [0.009, 2.518, 18.533], [2.663, 2.461, 18.6], [2.663, 10.103, 18.691], [0.017, 6.207, 18.75], [0.032, 10.126, 18.726], [2.643, 6.269, 18.775], [5.338, 10.139, 18.848], [5.378, 2.472, 18.797], [5.377, 6.252, 18.931], [1.34, 0.67, 20.183], [1.343, 4.316, 20.203], [1.339, 8.188, 20.232], [4.036, 0.657, 20.351], [4.044, 4.326, 20.345], [4.033, 8.197, 20.346], [6.674, 0.67, 20.338], [6.679, 4.323, 20.361], [6.67, 8.196, 20.355], [5.353, 2.494, 21.823], [5.357, 6.264, 21.732], [5.353, 10.092, 21.728], [-0.004, 2.495, 21.797], [-0.008, 6.268, 21.744], [0.001, 10.092, 21.721], [2.685, 2.494, 21.786], [2.692, 6.269, 21.732], [2.691, 10.086, 21.724], [6.667, 0.581, 23.177], [6.676, 4.415, 23.189], [6.677, 8.185, 23.123], [4.027, 0.582, 23.182], [4.032, 4.412, 23.161], [4.04, 8.183, 23.123], [1.34, 0.579, 23.286], [1.34, 4.415, 23.309], [1.349, 8.188, 23.272], [5.342, 2.512, 24.643], [5.37, 6.313, 24.655], [5.356, 10.02, 24.68], [0.017, 2.488, 24.787], [0.026, 6.346, 24.82], [0.043, 10.024, 24.818], [2.646, 2.481, 24.784], [2.657, 6.323, 24.788], [2.657, 10.035, 24.836]]}, "structure_relaxed_in_r2scan": {"lattice_angstrom": [[8.019, 0.0, 0.0], [0.0, 11.341, 0.0], [-3.219, 0.452, 42.626]], "species": ["Ti", "Pt", "Ti", "Pt", "Pt", "Ti", "Pt", "Pt", "Pt", "Pt", "Pt", "Pt", "Pt", "Pt", "Pt", "Pt", "Pt", "Pt", "Pt", "Ga", "Ga", "Ga", "As", "Pt", "Ga", "Ga", "Pt", "Pt", "As", "Pt", "As", "Pt", "Pt", "Ga", "Pt", "As", "Pt", "Ga", "As", "As", "As", "Ga", "Ga", "Ga", "Ga", "Ga", "Ga", "As", "As", "As", "As", "Ga", "As", "Ga", "As", "Ga", "As", "Ga", "As", "Ga", "As", "Ga", "As", "Ga", "As", "Ga", "As", "Ga", "As", "Ga", "As", "Ga", "As", "Ga", "As", "Ga", "As", "Ga", "As", "Ga", "As", "Ga", "As", "Ga", "As", "Ga", "As", "Ga", "As", "Ga", "As", "Ga", "As", "Ga", "As", "Ga", "As", "Ga", "As", "Ga", "As", "Ga", "As", "Ga", "As", "Ga", "As", "As", "As", "As", "As", "Ga", "Ga", "Ga", "Ga", "Ga", "Ga", "As", "Ga", "As", "Ga", "As", "As", "As", "Ga", "As", "As", "Ga", "Ga", "As", "Ga", "As", "Ga", "Ga", "Ga", "Pt", "As", "As", "Ga", "Pt", "Pt", "Pt", "Pt", "Pt", "Pt", "Pt", "Pt", "Ga", "Pt", "Pt", "Pt", "Ti", "Pt", "Ti", "Pt", "Ti", "Pt", "Pt", "Pt", "Pt", "Pt", "Pt", "Pt", "Pt", "Pt", "Pt", "Pt", "Pt", "Pt", "Pt", "Pt", "Pt", "Pt", "Pt", "Pt", "Ti", "Ti", "Ti", "Pt", "Pt", "Pt", "Pt", "Pt", "Pt", "Pt", "Pt", "Pt", "Pt", "Pt", "Pt", "Pt", "Pt", "Pt", "Pt", "Pt", "Pt", "Pt", "Pt", "Pt", "Pt", "Pt", "Pt"], "cartesian_positions_angstrom": [[4.568, 3.972, -16.615], [1.923, 11.449, -16.495], [4.554, 11.464, -16.536], [7.23, 7.705, -16.434], [7.225, 3.916, -16.523], [4.591, 7.751, -16.353], [7.156, 11.504, -16.449], [1.961, 3.937, -16.44], [2.043, 7.789, -16.254], [0.501, 9.638, -15.065], [0.592, 5.854, -15.044], [3.202, 1.994, -14.999], [5.851, 2.158, -14.937], [5.953, 5.85, -14.947], [0.522, 1.926, -14.855], [3.28, 5.815, -14.755], [6.033, 8.845, -14.234], [4.604, 11.108, -14.051], [3.25, 8.616, -13.796], [2.11, 11.225, -13.895], [7.315, 3.993, -13.875], [7.131, 11.432, -13.806], [4.391, 3.817, -13.74], [1.742, 3.875, -13.38], [1.428, 6.922, -13.035], [4.957, 6.899, -12.928], [0.771, 9.269, -12.37], [0.767, 1.014, -11.98], [6.449, 9.029, -11.76], [6.034, 4.608, -11.669], [2.956, 9.236, -11.446], [6.07, 11.451, -11.377], [3.604, 3.095, -11.49], [0.277, 3.399, -11.473], [1.787, 5.439, -11.037], [5.731, 2.319, -10.538], [5.534, 7.149, -10.352], [0.159, 10.657, -10.316], [2.372, 1.506, -10.137], [7.57, 5.792, -10.106], [2.966, 7.357, -9.978], [4.059, 11.038, -10.062], [4.114, 5.072, -10.07], [6.033, 8.309, -8.196], [1.887, 2.779, -8.061], [5.912, 2.821, -8.042], [2.17, 8.55, -7.939], [0.065, 9.816, -8.049], [7.888, 4.274, -8.056], [4.171, 9.914, -7.914], [3.889, 4.161, -7.868], [0.0, 0.0, -6.015], [6.015, 7.088, -6.015], [0.0, 5.671, -6.015], [6.015, 1.418, -6.015], [4.01, 0.0, -6.015], [2.005, 7.088, -6.015], [4.01, 5.671, -6.015], [2.005, 1.418, -6.015], [2.005, 2.835, -4.01], [0.0, 9.924, -4.01], [2.005, 8.506, -4.01], [0.0, 4.253, -4.01], [6.015, 2.835, -4.01], [4.01, 9.924, -4.01], [6.015, 8.506, -4.01], [4.01, 4.253, -4.01], [4.01, 5.671, -2.005], [2.005, 1.418, -2.005], [4.01, 11.341, -2.005], [2.005, 7.088, -2.005], [8.019, 5.671, -2.005], [6.015, 1.418, -2.005], [8.019, 11.341, -2.005], [6.015, 7.088, -2.005], [6.015, 8.506, 0.0], [4.01, 4.253, 0.0], [6.015, 2.835, 0.0], [4.01, 9.924, 0.0], [2.005, 8.506, 0.0], [0.0, 4.253, 0.0], [2.005, 2.835, 0.0], [0.0, 9.924, 0.0], [0.0, 0.0, 2.005], [6.015, 7.088, 2.005], [0.0, 5.671, 2.005], [6.015, 1.418, 2.005], [4.01, 0.0, 2.005], [2.005, 7.088, 2.005], [4.01, 5.671, 2.005], [2.005, 1.418, 2.005], [2.005, 2.835, 4.01], [0.0, 9.924, 4.01], [2.005, 8.506, 4.01], [0.0, 4.253, 4.01], [6.015, 2.835, 4.01], [4.01, 9.924, 4.01], [6.015, 8.506, 4.01], [4.01, 4.253, 4.01], [4.01, 5.671, 6.015], [2.005, 1.418, 6.015], [4.01, 0.0, 6.015], [2.005, 7.088, 6.015], [0.0, 5.671, 6.015], [6.015, 1.418, 6.015], [0.0, 0.0, 6.015], [6.015, 7.088, 6.015], [-0.006, 9.89, 7.98], [4.003, 9.892, 7.992], [4.0, 4.298, 8.041], [7.999, 4.284, 8.051], [1.994, 2.888, 7.974], [5.996, 2.865, 8.022], [6.01, 8.485, 8.031], [1.996, 8.471, 8.058], [7.974, 11.416, 9.872], [4.007, 11.391, 9.914], [1.989, 1.42, 9.901], [4.018, 5.687, 10.099], [5.994, 1.467, 10.026], [7.996, 5.622, 10.146], [6.023, 7.085, 10.073], [1.967, 7.052, 10.116], [3.917, 9.945, 11.869], [1.985, 2.869, 11.84], [7.946, 10.069, 11.883], [4.061, 4.145, 11.998], [5.974, 8.641, 11.955], [1.88, 8.626, 11.998], [7.98, 4.18, 12.155], [6.01, 2.58, 12.278], [1.974, 1.497, 13.85], [3.902, 11.099, 14.005], [-0.04, 11.384, 13.965], [3.863, 4.743, 14.355], [5.857, 1.215, 14.283], [6.019, 8.088, 14.398], [1.706, 8.214, 14.525], [0.489, 4.657, 14.591], [7.904, 6.855, 15.443], [0.218, 2.376, 15.552], [2.99, 2.749, 15.664], [5.231, 6.29, 15.702], [5.373, 9.968, 15.766], [2.551, 6.262, 15.839], [2.704, 9.964, 15.9], [0.03, 9.851, 15.842], [5.503, 2.652, 16.208], [6.963, 4.53, 16.843], [4.026, 0.583, 17.199], [6.768, 0.574, 17.134], [1.367, 0.541, 17.286], [4.001, 8.112, 17.394], [1.446, 4.359, 17.384], [4.107, 4.47, 17.364], [1.337, 8.132, 17.554], [6.69, 8.136, 17.529], [0.037, 2.529, 18.509], [2.682, 2.459, 18.588], [2.673, 10.087, 18.719], [0.036, 6.174, 18.73], [0.044, 10.122, 18.731], [2.66, 6.246, 18.78], [5.359, 10.115, 18.861], [5.402, 2.472, 18.783], [5.396, 6.223, 18.906], [1.349, 0.677, 20.175], [1.356, 4.3, 20.197], [1.352, 8.177, 20.246], [4.059, 0.654, 20.34], [4.063, 4.305, 20.329], [4.051, 8.172, 20.343], [6.689, 0.67, 20.333], [6.692, 4.314, 20.357], [6.688, 8.179, 20.341], [5.371, 2.483, 21.841], [5.375, 6.264, 21.728], [5.372, 10.074, 21.716], [0.008, 2.486, 21.79], [0.003, 6.265, 21.737], [0.016, 10.087, 21.718], [2.706, 2.48, 21.774], [2.712, 6.25, 21.716], [2.71, 10.086, 21.713], [6.688, 0.559, 23.181], [6.692, 4.419, 23.19], [6.692, 8.188, 23.126], [4.05, 0.557, 23.194], [4.054, 4.408, 23.15], [4.057, 8.18, 23.126], [1.359, 0.566, 23.286], [1.348, 4.419, 23.294], [1.363, 8.182, 23.277], [5.363, 2.501, 24.63], [5.386, 6.315, 24.665], [5.378, 10.002, 24.72], [0.03, 2.48, 24.762], [0.043, 6.368, 24.849], [0.065, 10.016, 24.842], [2.653, 2.48, 24.754], [2.672, 6.311, 24.771], [2.67, 10.025, 24.846]]}}], "notes_on_the_results": {"notes": ["in all of its cells the two crystals have mixed, so the interface isn't abrupt: the barrier there is that of the mixed layer found, and not of the contact's own crystal and face, and the interface energy includes the heat of that reaction, as far as this thin cell and short search let it go", "the search could add or remove atoms at the chemical potentials given, as if from a reservoir, and the interface energy includes what that gained; had the two crystals been their only source, with pure elements left over, the same cells would give 0.54 J/m², or less if those elements reacted in turn", "the calculated gap is 0.2 to 0.4 eV narrower than the measured one"]}, "run_times": ["structure search with the learned potential PET-MAD, 2 runs (202 to 212 atoms): 1,096 to 1,325 s each on 16 vCPUs (AMD EPYC).", "r²SCAN relaxation in our DFT code, 2 runs (202 to 212 atoms): 217 to 460 s each on 60 vCPUs (AMD EPYC).", "r²SCAN single point in our DFT code (212 atoms): 850 s on 60 vCPUs (Intel Xeon).", "r²SCAN single point in our DFT code (202 atoms): 159 s on 60 vCPUs (AMD EPYC)."]}